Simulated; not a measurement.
{"formula": "CsFe2P6O18", "space_group": "C2/m", "property": "magnetic ground state among collinear orders", "method": {"name": "r²SCAN+U (U = 2.5 eV on Fe)", "program": "dft", "known_error": "On oxides and halides with a U in our tests, it told rightly whether a magnet has a net moment or is an antiferromagnet in 158 of 184, missed measured ordered moments by 0.3 μB on average, and gave an order to 10 of 11 that really have none. Its competing phases and elements may have used any of our builds. Put on one zero, their energies agreed within 0.13 meV per atom in nine of ten, but about one magnetic run in fifty ended in another state."}, "notes": ["The moments are spins alone, and a site's is that within a sphere whose radius is about 0.4 of its atom's shortest bond.", "A label such as O3 counts that element's sites, in the structure's order."], "caution": "Some of these results are doubtful; see the notes after them.", "structure": {"cell": {"a": 12.897, "b": 12.722, "c": 5.146, "beta": 111.23}, "sites": [["Cs", "2a", 0, 0, 0], ["Fe", "4f", 0.25, 0.25, 0.5], ["P", "4h", 0, 0.2515, 0.5], ["P", "8j", 0.165, 0.3822, 0.9299], ["O", "4i", 0.3688, 0, 0.1633], ["O", "8j", 0.0487, 0.3282, 0.76], ["O", "8j", 0.0919, 0.1911, 0.4578], ["O", "8j", 0.1859, 0.3704, 0.2324], ["O", "8j", 0.2466, 0.1526, 0.1751]], "relaxed_in": "r²SCAN+U (U = 2.5 eV on Fe)", "starting_structure": "a guess, made by putting other elements into another crystal's structure, and relaxing or resizing it with learned potentials"}, "values": {"magnetic_order": "antiferromagnetic", "kind_of_order_is_decided_in_this_method": true, "net_moment_μB_per_formula_unit": 0.0, "site_moments_μB": {"Fe": [3.82, -3.82], "O3": [0.03, -0.03], "O4": [0.04, -0.04], "O5": [0.04, -0.04]}, "list_of_orders": [{"order": "the ground state's order (spins opposed in all of the Fe–Fe pairs at 5.15 Å, none at 6.36 Å and all at 6.45 Å)", "energy_meV_per_magnetic_atom": -4.1}, {"order": "spins opposed in all of the Fe–Fe pairs at 5.15 Å, all at 6.36 Å and all at 6.45 Å", "energy_meV_per_magnetic_atom": -3.7}, {"order": "spins opposed in all of the Fe–Fe pairs at 5.15 Å, half at 6.36 Å and half at 6.45 Å", "energy_meV_per_magnetic_atom": -2.6}, {"order": "spins opposed in none of the Fe–Fe pairs at 5.15 Å, none at 6.36 Å and all at 6.45 Å", "energy_meV_per_magnetic_atom": -2.5}, {"order": "parallel spins", "energy_meV_per_magnetic_atom": 0}]}, "ground_state": {"method": "r²SCAN+U", "program": "dft", "energy_above_hull_meV_per_atom": 0}, "notes_on_the_results": {"notes": ["By their coarse meshes of k-points, the list's energies can be several meV off.", "Spins are opposed in all of the Fe–Fe pairs at 5.15 Å and in none at 6.36 Å.", "This is the lowest state found from 11 collinear starts. The list's distances and energies, per Fe, are from rougher runs with fewer k-points, on the structure relaxed from parallel spins. With the full k-points, and relaxed only where that promised a gain, this state lies 4.1 meV per Fe below parallel spins. Relaxing this order promised next to no gain, so its structure is the one to which the parallel start relaxed. The list leaves out further states, from −2.4 up.", "The electrons with a U may settle in several states, and this is the lowest that a search found in this cell.", "The ground state's Fermi level lies less than 0.1 eV above a gap of about 2.3 eV, with 2 electrons between them for every 54 atoms, and less than 0.1 eV below a gap of about 2.0 eV, with 2 holes between them for every 54 atoms. A functional without exact exchange, or a high symmetry, can spread out a carrier that the real crystal traps.", "The crystal comes out as a metal with its U, which suits insulators: a U favours moments, and an order of charges or orbitals that would open a gap can be missed."]}}